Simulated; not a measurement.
{"material": "amorphous SiO₂/largely crystalline HfO₂ with an oxide layer of 75% Zr and 25% Pb", "family": "dipole layers between amorphous silica and largely crystalline hafnia", "design": {"dopant": "Zr", "codopant": "Pb", "share": 25}, "added_cations_1e14_per_cm2": {"Pb": 1.81, "Zr": 5.44}, "method": "Learned potentials made this structure. NEP89 quenched the two films, and PET-MAD relaxed them, and then, with every mass set to 25 u, melted the middle of the stack at 5000 K, held it at 3200 K for 4.5 ps, cooled it to 1400 K in 9 ps and then to 100 K, and relaxed it. r²SCAN at 500 eV (PAW, Γ point, dipole correction) then relaxed it for up to 12 steps, towards 0.12 eV/Å. Atoms tagged 0 stayed where the potentials put them, and those tagged 2 moved as one body. The undoped stacks' and crystalline oxides' values were calculated beforehand in the DFT code, with the same PAW files. A threshold shift is the vacuum step of a blank, which is the same stack with a layer of HfO₂, less this stack's.", "check_against_measurements": "This method missed its check: for six elements, differences between mean shifts were 0.32 V off, where 0.25 was allowed and predicting no change gives 0.44. That supports a large change's direction, and not its size. The other quantities are unchecked. No measured shift was compared for Pb. No measured shift was compared for Zr.", "limits": "There is no silicon channel, gate metal or fixed charge, and the layer was put at the interface by hand. The potentials have no explicit long-range electrostatics. PET-MAD's energies favour large dipoles more than r²SCAN's do, so it probably exaggerates differences between layers. The slab's free faces can set its gap. The melt's height is fixed by an assumed volume for each oxide, which the added thickness mostly repeats.", "note": "This is one small glass. Its step scatters from glass to glass by 0.6 to 1.2 V, depending on the layer, so only the mean of many is a prediction. A state's shares are as the DFT code divides it among the atoms, and another division would give other shares.", "zero_of_the_shifts": "The blank only adds HfO₂ to HfO₂, which should shift nothing, yet its vacuum step lies 0.26 ± 0.05 V from that of the stack with no layer, for an unknown cause. So the zero of these shifts is unsure by about that much, and those from the blank were mostly more negative than the measured ones. This layer's mean shift is negative from the blank and positive from the stack with no layer, so the calculation doesn't show which way it moves a threshold.", "threshold_shift_of_all_cells_V": {"mean": -0.246, "standard_error": 0.059, "cells": 128, "mean_from_the_stack_with_no_layer": 0.019}, "r2SCAN": {"vacuum_step_hafnia_less_silica_eV": -1.157, "slab_gap_eV": 4.004, "highest_filled_state_shares": {"Si": 0.03, "O": 0.73, "Hf": 0.01, "Pb": 0.22, "Zr": 0.01}, "lowest_empty_state_shares": {"Si": 0.0, "O": 0.35, "Hf": 0.31, "Pb": 0.0, "Zr": 0.34}, "threshold_shift_V": -0.756, "largest_force_left_eV_per_angstrom": 0.512, "dopants": {"Pb": {"effective_coordination_number": 3.73, "oxygen_bond_angstrom": 2.39, "share_of_its_oxygens_on_Si": 0.38, "share_of_its_oxygens_on_Hf": 0.5}, "Zr": {"effective_coordination_number": 5.68, "oxygen_bond_angstrom": 2.101, "share_of_its_oxygens_on_Si": 0.29, "share_of_its_oxygens_on_Hf": 0.71}}, "Si_O_Si_bridges": 42, "oxygens_on_one_Si": 12, "O_O_bonds": 0}, "structure_from_the_learned_potentials": {"cell_angstrom": [10.5, 10.5, 29.0], "elements": "Si Si O O O O Si Si O Si Si Si O O Si O O O O O Si Si Si O Si Si O O Si Si O Si O O O O O Si Si O O O O O O O O O O O Si O Si O O O Si O O O Si O O O O O O O O Si Si O O O O O O O O Hf Hf O Hf Hf O O Hf O O Hf Hf O O O Hf O O O O O O O Hf O O Hf Hf Hf Hf O O Hf Hf O O O Hf Hf O O O O O O Hf O O Hf Hf O O O O Hf O O Hf O O O Hf O Hf O Pb Zr O Pb Zr O O O O Zr O Zr O O O O O Zr O O Zr O", "tags": "0101000101110111110101010110000011101111000110111011010110100001100110101222221122222221122112121212111111122221122122211121221212122111112211111111111111111111111111", "positions_angstrom": [[0.085, 1.847, 6.123], [1.104, 8.251, 9.191], [5.733, 1.923, 8.786], [8.606, 4.78, 15.063], [9.48, 2.924, 5.492], [9.494, 8.159, 6.063], [8.336, 3.964, 6.119], [10.498, 7.213, 16.064], [6.788, 7.422, 5.833], [2.815, 4.328, 10.239], [7.008, 1.923, 9.771], [2.021, 0.145, 11.07], [6.843, 3.628, 5.544], [3.227, 5.817, 10.582], [4.629, 6.626, 10.736], [6.016, 7.457, 14.519], [4.625, 7.146, 12.239], [1.236, 2.911, 15.696], [8.656, 5.58, 6.014], [7.386, 4.839, 12.632], [0.212, 9.227, 6.414], [1.05, 2.893, 10.143], [4.4, 2.756, 8.391], [8.084, 2.52, 13.777], [8.275, 7.118, 6.495], [8.675, 7.363, 9.668], [3.664, 0.092, 11.207], [4.267, 8.167, 5.052], [3.259, 9.254, 5.802], [3.869, 7.798, 8.17], [1.657, 8.867, 5.691], [5.261, 3.991, 5.805], [5.954, 9.411, 11.967], [8.308, 5.959, 10.408], [1.621, 9.199, 10.394], [4.216, 2.88, 5.18], [7.834, 0.7, 18.447], [4.692, 10.338, 12.426], [7.217, 4.911, 11.018], [4.053, 3.37, 9.848], [1.594, 2.156, 5.574], [10.28, 0.24, 5.927], [2.362, 7.375, 8.598], [4.702, 7.773, 9.58], [1.508, 1.345, 10.072], [8.092, 7.309, 8.115], [8.333, 1.51, 8.944], [10.208, 0.184, 14.894], [7.227, 3.406, 10.423], [3.715, 9.208, 7.372], [7.572, 4.041, 14.036], [2.206, 7.303, 17.917], [5.203, 6.975, 5.731], [6.196, 4.018, 14.932], [8.313, 3.641, 7.699], [4.891, 1.149, 13.354], [7.453, 9.84, 11.516], [0.012, 2.103, 7.725], [10.317, 7.383, 9.697], [4.516, 6.73, 7.171], [3.172, 1.799, 5.851], [5.078, 5.465, 5.105], [3.427, 1.845, 7.462], [1.763, 3.93, 9.037], [9.978, 3.222, 9.992], [3.462, 0.288, 5.295], [4.916, 3.97, 7.417], [1.355, 0.303, 12.496], [8.094, 8.681, 10.518], [9.313, 2.744, 8.593], [4.621, 7.734, 13.725], [0.502, 9.185, 8.033], [8.215, 8.94, 20.222], [4.244, 4.236, 22.136], [1.767, 2.481, 23.893], [4.576, 5.986, 23.947], [9.826, 2.479, 23.948], [1.767, 5.983, 23.894], [4.305, 7.787, 19.192], [9.268, 2.208, 18.572], [3.133, 9.483, 22.42], [7.016, 9.484, 23.892], [5.721, 7.732, 23.522], [0.469, 4.228, 23.523], [4.243, 0.734, 22.136], [1.716, 7.734, 21.935], [0.468, 7.73, 23.522], [0.436, 6.227, 19.905], [3.281, 7.199, 14.473], [0.472, 0.729, 23.523], [8.384, 9.482, 22.42], [0.272, 2.414, 20.011], [6.852, 7.938, 17.808], [9.496, 0.73, 22.135], [6.812, 4.29, 19.751], [6.966, 7.729, 21.935], [0.503, 9.003, 19.62], [1.767, 9.481, 23.893], [5.824, 9.78, 19.486], [7.018, 5.985, 23.895], [7.656, 3.583, 17.993], [2.87, 9.687, 20.344], [6.214, 2.981, 16.637], [2.613, 4.238, 18.31], [7.699, 9.473, 15.848], [9.532, 7.589, 19.443], [1.218, 4.332, 19.806], [3.132, 5.985, 22.42], [5.718, 0.732, 23.523], [4.575, 9.482, 23.947], [7.014, 2.481, 23.892], [2.189, 7.845, 19.846], [4.327, 0.731, 15.244], [9.826, 5.98, 23.945], [1.716, 4.232, 21.937], [5.636, 5.877, 19.878], [8.383, 2.479, 22.421], [8.383, 5.98, 22.42], [4.573, 2.486, 23.948], [5.435, 2.774, 20.134], [10.306, 4.037, 18.161], [0.05, 0.671, 18.107], [9.494, 4.228, 22.136], [4.707, 9.538, 16.437], [3.133, 2.484, 22.42], [6.966, 0.732, 21.936], [8.077, 2.528, 20.307], [5.718, 4.234, 23.524], [0.93, 1.028, 16.301], [6.963, 4.234, 21.937], [6.479, 1.105, 15.77], [1.716, 0.734, 21.935], [9.494, 7.731, 22.133], [6.325, 7.832, 19.862], [2.492, 0.059, 15.511], [2.864, 5.859, 20.32], [3.825, 2.553, 18.582], [2.801, 2.416, 20.296], [4.244, 7.734, 22.134], [9.826, 9.48, 23.947], [6.507, 1.103, 19.948], [8.14, 6.101, 20.16], [6.435, 10.039, 17.44], [5.222, 4.151, 18.028], [3.144, 4.76, 15.205], [10.165, 4.041, 16.174], [1.857, 3.63, 11.4], [0.294, 9.097, 13.361], [3.07, 8.154, 16.323], [9.307, 7.412, 14.944], [4.17, 6.353, 16.594], [5.439, 1.359, 18.062], [7.026, 0.783, 10.899], [1.43, 0.637, 19.735], [5.812, 5.568, 10.58], [8.321, 0.746, 14.644], [0.752, 5.776, 15.853], [4.179, 2.53, 16.174], [8.35, 10.091, 12.862], [9.259, 2.13, 16.361], [2.48, 1.136, 18.033], [4.035, 5.865, 18.527], [9.529, 7.265, 17.41], [4.191, 9.335, 13.656], [7.545, 7.536, 15.837], [1.066, 8.399, 15.836]]}, "structure_after_r2SCAN": {"cell_angstrom": [10.5, 10.5, 29.0], "elements": "Si Si O O O O Si Si O Si Si Si O O Si O O O O O Si Si Si O Si Si O O Si Si O Si O O O O O Si Si O O O O O O O O O O O Si O Si O O O Si O O O Si O O O O O O O O Si Si O O O O O O O O Hf Hf O Hf Hf O O Hf O O Hf Hf O O O Hf O O O O O O O Hf O O Hf Hf Hf Hf O O Hf Hf O O O Hf Hf O O O O O O Hf O O Hf Hf O O O O Hf O O Hf O O O Hf O Hf O Pb Zr O Pb Zr O O O O Zr O Zr O O O O O Zr O O Zr O", "tags": "0101000101110111110101010110000011101111000110111011010110100001100110101222221122222221122112121212111111122221122122211121221212122111112211111111111111111111111111", "positions_angstrom": [[0.085, 1.847, 6.123], [1.06, 8.196, 9.17], [5.733, 1.923, 8.786], [8.083, 4.765, 15.142], [9.48, 2.924, 5.492], [9.494, 8.159, 6.063], [8.336, 3.964, 6.119], [10.393, 6.801, 15.824], [6.788, 7.422, 5.833], [2.781, 4.292, 10.22], [7.013, 1.873, 9.748], [1.89, 0.122, 10.975], [6.843, 3.628, 5.544], [3.19, 5.782, 10.52], [4.617, 6.547, 10.677], [5.894, 7.226, 14.488], [4.626, 6.942, 12.204], [0.858, 2.638, 15.65], [8.656, 5.58, 6.014], [7.182, 4.69, 12.63], [0.212, 9.227, 6.414], [1.023, 2.866, 10.104], [4.4, 2.756, 8.391], [7.969, 2.413, 13.92], [8.275, 7.118, 6.495], [8.653, 7.292, 9.666], [3.53, -0.009, 11.043], [4.267, 8.167, 5.052], [3.259, 9.254, 5.802], [3.869, 7.798, 8.17], [1.657, 8.867, 5.691], [5.261, 3.991, 5.805], [5.793, 9.287, 11.715], [8.276, 5.906, 10.455], [1.47, 9.141, 10.408], [4.216, 2.88, 5.18], [7.383, 0.131, 18.3], [4.543, 10.164, 12.244], [7.159, 4.841, 11.002], [4.02, 3.337, 9.843], [1.594, 2.156, 5.574], [10.28, 0.24, 5.927], [2.362, 7.375, 8.598], [4.691, 7.745, 9.578], [1.442, 1.32, 9.958], [8.092, 7.309, 8.115], [8.345, 1.492, 8.922], [9.937, -0.21, 14.827], [7.244, 3.343, 10.412], [3.715, 9.208, 7.372], [7.238, 3.855, 14.033], [1.734, 6.47, 17.903], [5.203, 6.975, 5.731], [5.811, 3.645, 14.796], [8.313, 3.641, 7.699], [4.678, 0.914, 13.256], [7.325, 9.729, 11.425], [0.012, 2.103, 7.725], [10.293, 7.278, 9.629], [4.516, 6.73, 7.171], [3.172, 1.799, 5.851], [5.078, 5.465, 5.105], [3.427, 1.845, 7.462], [1.728, 3.927, 9.018], [9.958, 3.226, 9.994], [3.462, 0.288, 5.295], [4.916, 3.97, 7.417], [1.23, 0.372, 12.386], [8.063, 8.609, 10.474], [9.313, 2.744, 8.593], [4.505, 7.505, 13.692], [0.502, 9.185, 8.033], [7.564, 8.328, 20.112], [3.537, 3.573, 21.974], [1.06, 1.818, 23.731], [3.869, 5.323, 23.785], [9.119, 1.816, 23.786], [1.06, 5.32, 23.732], [4.095, 7.124, 18.313], [8.738, 1.697, 18.422], [2.426, 8.82, 22.258], [6.309, 8.821, 23.73], [5.014, 7.069, 23.36], [-0.237, 3.565, 23.361], [3.537, 0.071, 21.974], [1.009, 7.07, 21.773], [-0.238, 7.066, 23.36], [-0.34, 5.7, 19.744], [3.212, 6.94, 14.446], [-0.235, 0.066, 23.361], [7.677, 8.819, 22.258], [-0.292, 1.897, 19.856], [6.839, 7.378, 17.722], [8.789, 0.067, 21.973], [6.139, 3.675, 19.605], [6.259, 7.066, 21.773], [-0.305, 8.364, 19.343], [1.06, 8.818, 23.731], [5.287, 9.143, 19.23], [6.311, 5.321, 23.733], [7.096, 3.016, 17.838], [2.17, 8.909, 20.114], [5.669, 2.53, 16.447], [2.017, 3.491, 18.334], [7.519, 9.104, 15.771], [8.717, 7.01, 19.072], [0.536, 3.813, 19.664], [2.426, 5.322, 22.258], [5.012, 0.069, 23.361], [3.868, 8.819, 23.785], [6.307, 1.818, 23.73], [1.232, 7.166, 19.684], [3.964, 0.244, 15.04], [9.12, 5.317, 23.783], [1.009, 3.569, 21.775], [4.914, 5.272, 19.857], [7.676, 1.816, 22.259], [7.676, 5.317, 22.258], [3.866, 1.822, 23.786], [4.83, 2.072, 20.017], [9.721, 3.634, 18.047], [-0.428, 0.194, 17.975], [8.787, 3.565, 21.974], [4.346, 9.045, 16.18], [2.426, 1.821, 22.258], [6.259, 0.068, 21.774], [7.466, 1.938, 20.148], [5.011, 3.57, 23.362], [0.554, 0.734, 16.221], [6.256, 3.57, 21.775], [6.136, 0.688, 15.646], [1.009, 0.071, 21.773], [8.787, 7.068, 21.971], [5.758, 7.183, 19.586], [2.044, -0.079, 15.084], [2.166, 5.29, 20.185], [3.314, 1.87, 18.47], [2.27, 1.546, 20.147], [3.538, 7.071, 21.972], [9.119, 8.816, 23.785], [5.969, 0.452, 19.752], [7.421, 5.51, 19.908], [6.088, 9.496, 17.2], [4.671, 3.525, 18.001], [2.647, 4.049, 14.755], [9.715, 3.751, 16.078], [1.84, 3.563, 11.372], [0.856, 9.015, 13.533], [2.989, 7.348, 16.454], [9.326, 7.249, 14.663], [3.493, 5.332, 16.401], [4.974, 0.766, 17.864], [6.999, 0.705, 10.834], [0.89, 0.041, 19.556], [5.786, 5.483, 10.448], [8.084, 0.434, 14.598], [0.464, 5.302, 15.519], [3.717, 2.069, 15.988], [8.041, 9.96, 12.852], [9.029, 1.739, 16.288], [2.021, 0.47, 17.806], [3.389, 5.142, 18.439], [9.273, 6.648, 17.054], [4.011, 9.098, 13.437], [7.587, 7.104, 15.606], [1.049, 7.912, 15.955]]}, "run_times": ["melt and quench of 2 cells with the learned potential PET-MAD, 64 runs (166 atoms): 2,293 to 5,320 s each on 4 vCPUs (AMD EPYC, Intel Xeon).", "r²SCAN relaxation, 128 runs (166 atoms): 128 to 1,080 s each on 16 vCPUs (AMD EPYC, Intel Xeon).", "HSE06 single point, 4 runs (166 atoms): 468 to 737 s each on 16 vCPUs (AMD EPYC, Intel Xeon)."]}